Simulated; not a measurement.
{"formula": "LaPt2GaAl", "space_group": "P4/nmm", "property": "electric field gradients and quadrupole couplings", "method": {"name": "r²SCAN", "program": "dft", "known_error": "These runs use's own PAW data, which differ from the ground state's."}, "notes": ["The gradients are for atoms at rest. Vzz is the tensor's principal value of largest size. A coupling is the size of eQVzz/h, for the isotope's tabulated quadrupole moment Q (Stone, IAEA, INDC(NDS)-0833, 2021). A site's number counts its element's sites in the structure's order.", "Spin–orbit coupling is left out, which can move the gradients at and beside Pt. In our tests it moved some heavy elements' by next to nothing, and Bi's in Bi₂Se₃ by over half."], "caution": "Some of these results are doubtful; see the notes after them.", "structure": {"origin_choice": 2, "cell": {"a": 4.288, "c": 10.583}, "sites": [["La", "2c", 0.25, 0.25, 0.2492], ["Pt", "2a", 0.75, 0.25, 0], ["Pt", "2c", 0.25, 0.25, 0.6302], ["Ga", "2c", 0.25, 0.25, 0.8706], ["Al", "2b", 0.75, 0.25, 0.5]], "relaxed_in": "r²SCAN", "starting_structure": "a guess, made by putting other elements into another crystal's structure, and relaxing or resizing it with learned potentials"}, "values": {"sites": {"La": {"Vzz_1e21_V_per_m2": 4.81, "asymmetry": 0.0, "isotope": "139La", "quadrupole_coupling_size_MHz": 24.0, "highest_NQR_line_MHz": 5.14}, "Pt1": {"Vzz_1e21_V_per_m2": 2.43, "asymmetry": 0.0, "Vzz_axis": "along c"}, "Pt2": {"Vzz_1e21_V_per_m2": -3.4, "asymmetry": 0.0, "Vzz_axis": "along c (towards a neighbouring Ga)"}, "Ga": {"Vzz_1e21_V_per_m2": -3.25, "asymmetry": 0.0, "isotope": "69Ga", "quadrupole_coupling_size_MHz": 13.4, "highest_NQR_line_MHz": 6.72}, "Al": {"Vzz_1e21_V_per_m2": -0.57, "asymmetry": 0.0, "isotope": "27Al", "quadrupole_coupling_size_MHz": 2.04, "highest_NQR_line_MHz": 0.611}}}, "ground_state": {"method": "r²SCAN", "program": "dft", "energy_above_hull_meV_per_atom": 6, "magnetic_order": "none"}, "notes_on_the_results": {"notes": ["At Pt1, a coarser mesh of k-points changes the gradient by 17%.", "At Pt2, a coarser mesh of k-points changes the gradient by 7%.", "By Löwdin's projections in the DFT code, Pt1's d orbitals hold 8.98 electrons, and dxy + dx²−y² − (dxz + dyz)/2 − dz² is −0.05, with z along the axis of Vzz; Pt2's d orbitals hold 9.02 electrons, and dxy + dx²−y² − (dxz + dyz)/2 − dz² is +0.01, with z along the axis of Vzz. These counts move charge from anions to cations, so they compare only between sites with like neighbours, and to about 0.03 electron. A positive imbalance makes Vzz more positive, but uneven p orbitals, which aren't counted, often outweigh it.", "The gradient at Pt1 and Pt2 is what is left of large parts that cancel.", "At La, Ga and Al, a coarser mesh of k-points may change the gradient by up to a quarter, or by 0.04 × 10²¹ V/m² where it is small.", "We haven't compared a gradient at Pt1 and Pt2 with measurement, so the known error doesn't cover it."]}, "run_times": {"this_property": ["r²SCAN single point with electric field gradients (10 atoms, 1,960 k-points): 2.6 min on 4 vCPUs (Intel Xeon).", "r²SCAN single point with electric field gradients on a coarser k-mesh as a check (10 atoms, 968 k-points): 99 s on 4 vCPUs (Intel Xeon).", "r²SCAN single point (10 atoms, 432 k-points): 24 s on 4 vCPUs (AMD EPYC).", "Together these used 19 vCPU-minutes."]}}